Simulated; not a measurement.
{"formula": "Li2Sr2Nb4O13", "space_group": "I4/mmm", "property": "Bader charges", "method": {"name": "r²SCAN, with Bader's analysis of the density", "program": "our DFT code", "known_error": "In our tests on over 100 crystals, our DFT code's and VASP's mean charges of an element differed by 0.01 e in the median, and by about 0.3 e at most, in perchlorates, where our DFT code's match a calculation with all the electrons."}, "notes": ["Sites are numbered by element in the order of the structure's list, and are given only where an element's atoms differ by 0.05 e or more.", "A Bader charge is not an oxidation state: in a salt it's usually smaller, and in an alloy it also counts how the atoms share the space.", "Our own script averages the atoms' charges, and gives any maximum of the density on a bond between two like atoms of a non-metal or metalloid to those atoms.", "The remaining notes are on the crystal's structure and ground state.", "The gap in r²SCAN is typically 20 to 30% too narrow, by our tests."], "structure": {"cell": {"a": 3.947, "c": 34.02}, "sites": [["Li", "4d", 0, 0.5, 0.25], ["Sr", "4e", 0, 0, 0.3831], ["Nb", "4e", 0, 0, 0.0562], ["Nb", "4e", 0, 0, 0.1789], ["O", "2a", 0, 0, 0], ["O", "4e", 0, 0, 0.117], ["O", "4e", 0, 0, 0.2338], ["O", "8g", 0, 0.5, 0.0626], ["O", "8g", 0, 0.5, 0.1732]], "relaxed_in": "r²SCAN", "starting_structure": "a calculated one from the Materials Project"}, "values": {"mean_charges_e": {"Li": 0.91, "Sr": 1.64, "Nb": 2.9, "O": -1.29}, "charges_of_unlike_sites_e": {"O1": -1.15, "O2": -1.35, "O3": -1.34, "O4": -1.25, "O5": -1.29}, "mean_basin_volumes_Å3": {"Li": 3.2, "Sr": 15.4, "Nb": 8.9, "O": 14.5}}, "ground_state": {"method": "r²SCAN", "program": "our DFT code", "energy_above_hull_meV_per_atom": 24, "magnetic_order": "none"}, "run_times": {"this_property": ["Our DFT code, r²SCAN single point with Bader charges (21 atoms, 200 k-points): 36 s on 4 vCPUs (Intel Xeon)."]}}